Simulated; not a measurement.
{"formula": "ZnFeSnF6", "space_group": "C2", "property": "magnetic ground state among collinear orders", "method": {"name": "r²SCAN+U (U = 2.5 eV on Fe)", "program": "dft", "known_error": "On oxides and halides with a U in our tests, it told rightly whether a magnet has a net moment or is an antiferromagnet in 158 of 184, missed measured ordered moments by 0.3 μB on average, and gave an order to 10 of 11 that really have none. Its competing phases and elements may have used one too. Put on one zero, their energies agreed within 0.13 meV per atom in nine of ten, but about one magnetic run in fifty ended in another state."}, "notes": ["The moments are spins alone, and a site's is that within a sphere whose radius is about 0.4 of its atom's shortest bond.", "A label such as F3 counts that element's sites, in the structure's order.", "The values with spin–orbit coupling rest on a further run, with no atom moved and the spins started along c. All the others leave it out.", "In our tests on five chlorides and bromides, the gap in r²SCAN with a U was up to 1.5 eV too narrow. We have tested no fluoride, whose gap may be several eV too narrow."], "caution": "Some of these results are doubtful; see the notes after them.", "structure": {"cell": {"a": 5.347, "b": 9.553, "c": 5.071, "beta": 90.33}, "sites": [["Zn", "2a", 0, 0, 0], ["Fe", "2a", 0, 0.6714, 0], ["Sn", "2b", 0, 0.3464, 0.5], ["F", "4c", 0.1396, 0.8428, 0.7823], ["F", "4c", 0.1766, 0.5092, 0.7669], ["F", "4c", 0.1854, 0.1474, 0.7973]], "relaxed_in": "r²SCAN+U (U = 2.5 eV on Fe)", "starting_structure": "a calculated one from the Alexandria database"}, "values": {"magnetic_order": "ferromagnetic", "kind_of_order_is_decided_in_this_method": false, "net_moment_μB_per_formula_unit": 4.0, "magnetisation_T": 0.36, "site_moments_μB": {"Fe": 3.43, "F3": 0.04}, "with_spin_orbit": {"sizes_of_spin_moments_μB": {"Fe": 3.42}, "net_spin_moment_μB_per_formula_unit": 4.0}, "without_it_on_the_same_k_points": {"sizes_of_spin_moments_μB": {"Fe": 3.43}, "net_spin_moment_μB_per_formula_unit": 4.0}, "list_of_orders": [{"order": "spins opposed in all of the Fe–Fe pairs at 5.07 Å, none at 5.35 Å and none at 5.47 Å", "energy_meV_per_magnetic_atom": -0.3}, {"order": "spins opposed in all of the Fe–Fe pairs at 5.07 Å, none at 5.35 Å and all at 5.47 Å", "energy_meV_per_magnetic_atom": -0.2}, {"order": "spins opposed in all of the Fe–Fe pairs at 5.07 Å, all at 5.35 Å and half at 5.47 Å", "energy_meV_per_magnetic_atom": -0.2}, {"order": "spins opposed in none of the Fe–Fe pairs at 5.07 Å, none at 5.35 Å and all at 5.47 Å", "energy_meV_per_magnetic_atom": -0.1}, {"order": "parallel spins", "energy_meV_per_magnetic_atom": 0}]}, "ground_state": {"method": "r²SCAN+U", "program": "dft", "energy_above_hull_meV_per_atom": 59}, "notes_on_the_results": {"notes": ["By their coarse meshes of k-points, the list's energies can be several meV off.", "The lowest orders that were compared lie within 1 meV per magnetic atom of each other, so in this method the crystal would order only below about 10 K, if at all, unless other pairs of spins couple more strongly.", "The magnetic order is undecided, since the lowest states are too close to rank with confidence. One of them has opposed spins and no net moment, and the values are for another.", "No state is clearly lower than this one, of those found from seven collinear starts. The list's distances and energies, per Fe, are from rougher runs with fewer k-points, on the structure relaxed from parallel spins. With the full k-points, and relaxed only where that promised a gain, the best other state lies 0.3 meV per Fe lower. That is so slight that parallel spins are shown by convention. The gap depends on the order: in r²SCAN+U and on the same k-points, another state, with opposed spins and no net moment, has a gap that is 0.09 eV wider. The list leaves out further states, from 0.0 up.", "The electrons with a U may settle in several states, and this is the lowest that a search found in this cell."]}}